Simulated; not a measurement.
{"formula": "Y2Ag2Sn3", "space_group": "Cmcm", "property": "electric field gradients and quadrupole couplings", "method": {"name": "r²SCAN", "program": "dft", "known_error": "In our tests on 74 crystals, 83 quadrupole couplings of various elements lay typically 10% from the measured ones, and within 25% four times in five, though small ones can be far off."}, "notes": ["The gradients are for atoms at rest. Vzz is the tensor's principal value of largest size. A site's number counts its element's sites in the structure's order.", "Spin–orbit coupling is left out, which can move the gradients at and beside Sn. In our tests it moved some heavy elements' by next to nothing, and Bi's in Bi₂Se₃ by over half.", "The remaining notes are on the crystal's structure and ground state.", "r²SCAN puts grey tin, the reference for Sn, about 0.1 eV per atom too far below white tin, the metal (against the real difference in Mehl et al., arXiv:2010.07168). So a metal's formation energy can be about 0.1 eV too high for each Sn atom, as our fit to measured intermetallics also finds, with a wide scatter. That changes its energy above the hull only where elemental Sn is a competing phase."], "caution": "Some of these results are doubtful; see the notes after them.", "structure": {"cell": {"a": 4.635, "b": 19.84, "c": 7.359}, "sites": [["Y", "4c", 0, 0.0423, 0.25], ["Y", "4c", 0, 0.8445, 0.25], ["Ag", "8f", 0, 0.2971, 0.5438], ["Sn", "4c", 0, 0.208, 0.25], ["Sn", "8f", 0, 0.4312, 0.0525]], "relaxed_in": "r²SCAN", "starting_structure": "a guess, made by putting other elements into a known structure and scaling its cell"}, "values": {"sites": {"Y1": {"Vzz_1e21_V_per_m2": -1.89, "asymmetry": 0.23}, "Y2": {"Vzz_1e21_V_per_m2": 2.61, "asymmetry": 0.88}, "Ag": {"Vzz_1e21_V_per_m2": 2.65, "asymmetry": 0.65, "Vzz_axis": "along b"}, "Sn1": {"Vzz_1e21_V_per_m2": 6.51, "asymmetry": 0.23}, "Sn2": {"Vzz_1e21_V_per_m2": -14.2, "asymmetry": 0.11}}}, "ground_state": {"method": "r²SCAN", "program": "dft", "energy_above_hull_meV_per_atom": 65, "magnetic_order": "none"}, "notes_on_the_results": {"notes": ["By Löwdin's projections, Ag's d orbitals hold 9.78 electrons, and dxy + dx²−y² − (dxz + dyz)/2 − dz² is 0.00, with z along the axis of Vzz. These counts move charge from anions to cations, so they compare only between sites with like neighbours, and to about 0.03 electron. A positive imbalance makes Vzz more positive, but uneven p orbitals, which aren't counted, often outweigh it.", "At Y1, Y2, Sn1 and Sn2, a coarser mesh of k-points may change the gradient by up to a quarter, or by 0.04 × 10²¹ V/m² where it is small.", "Where the asymmetry is near 1, Vzz's sign and axis say little."]}, "run_times": {"this_property": ["r²SCAN single point with electric field gradients, 2 runs (14 atoms): 8 s (288 k-points) and 23 s (756 k-points) on 16 vCPUs (AMD EPYC).", "r²SCAN single point (14 atoms, 288 k-points): 17 s on 16 vCPUs (AMD EPYC).", "Together these used 13 vCPU-minutes."]}}